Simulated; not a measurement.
{"formula": "Sr2Cu4AlSi3", "space_group": "P-4m2", "property": "optical response and colour of a metal", "method": {"name": "r²SCAN", "program": "dft", "known_error": "In our tests on 21 metals, its reflectance near 633 nm missed the measured one by 4 percentage points in the median, but by 19 to 28 in copper, TiN and AuAl₂, and in an earlier test by 38 in VN."}, "notes": ["The spectrum is that of independent particles, without local fields or spin–orbit coupling. The free electrons' damping isn't calculated, but taken as 0.1 eV. The transitions between bands are smeared by 0.1 eV, and their lifetimes, which would smooth peaks and dips, are left out.", "A reflectance is a flat surface's at normal incidence, and the colour is that of its mirror reflection in daylight. They and ε are means over polarisations. The film is free-standing and has that mean ε, and the sunlight is AM1.5G. The sphere is far smaller than the wavelength, and a value for a range is a mean over photon energy. The dip is the lowest clear local minimum from 390 to 750 nm, and its place is only rough.", "r²SCAN puts the filled d bands of Cu too high, so any transitions from them begin too low, in a true metal by some tenths of an eV.", "The lowest plasmon is taken as the first energy at which ε₁ rises through zero with an ε₂ under 2, or under 5 if that zero is sharp. The strongest peak of energy loss can lie far higher. Over 8 eV ε₁ often grazes zero, so the plasmon can be many eV wide, and another zero could have counted. Its energy hasn't been tested against measurement."], "structure": {"cell": {"a": 4.133, "c": 10.25}, "sites": [["Sr", "2g", 0, 0.5, 0.2426], ["Cu", "1a", 0, 0, 0], ["Cu", "1b", 0.5, 0.5, 0], ["Cu", "2g", 0, 0.5, 0.6338], ["Al", "1c", 0.5, 0.5, 0.5], ["Si", "1d", 0, 0, 0.5], ["Si", "2g", 0, 0.5, 0.8776]], "relaxed_in": "r²SCAN", "starting_structure": "a calculated one from the Alexandria database"}, "values": {"unscreened_plasma_energy_of_free_electrons_eV": 5.46, "least_unscreened_plasma_energy_over_polarisations_eV": 5.14, "polarisation_of_plasmon_and_onset": "none, as they are those of the mean ε", "lowest_plasmon_eV": 14.14, "interband_onset_eV": null, "reflectance_percent": {"450 nm": 35, "550 nm": 49, "633 nm": 55, "650 nm": 56}, "permittivity_at_633_nm": {"ε1": -4.2, "ε2": 12}, "dip_in_reflectance": {"wavelength_nm": 440, "reflectance_percent": 35}, "interband_ε2": {"0.5 eV": 48, "0.75 eV": 28, "1 eV": 16, "1.25 eV": 16, "1.5 eV": 14, "2 eV": 11, "3 eV": 9.9, "5 eV": 7.5}, "plasmonic_quality_−ε1/ε2_at_633_nm": 0.36, "colour_CIELAB": {"L*": 76, "a*": 0, "b*": 14, "C*": 14}, "sunlight_absorbed_by_an_opaque_piece_percent": 39, "daylight_through_a_10_nm_film_percent": 39, "width_of_hyperbolic_range_eV": 0.0, "absorption_of_a_small_sphere_in_water_um2_per_um3": {"400 to 700 nm": 25, "700 to 1350 nm": 6.9}, "mean_interband_ε2_from_800_to_2500_nm": 23}, "ground_state": {"method": "r²SCAN", "program": "dft", "energy_above_hull_meV_per_atom": 75, "magnetic_order": "none"}, "notes_on_the_results": {"notes": ["The free electrons' plasma energy is 5.46 eV (5.6 across c and 5.1 along c). The mean ε₁ first rises through zero at 2.69 eV, but with an ε₂ of 7.6 that is too damped to count as a plasmon. The lowest zero that is sharp, or has little loss, is the plasmon at 14.14 eV.", "Up to 8 eV, the mean ε₂ of the transitions between bands has a local peak of 11 at 3.8 eV. It is already over 1 at 0.3 eV, the lowest energy that is looked at, so no onset is given. A clear window, in which it stays under 1 just above the plasmon, is looked for only where the plasmon lies under 5 eV.", "At 633 nm, depending on the polarisation, it reflects 53% across c and 61% along c, a contrast of 8 points.", "Between 0.5 and 5 eV, a small sphere of it in water absorbs with its most prominent peak at 2.42 eV, where its cross-section for each volume is 30 μm² per μm³ and ε is −1.7 + 4.4i for the polarisation that absorbs most. By 5 eV that cross-section has risen further, to 71. The sphere's plasmon needs ε₁ near −3.5 and a small ε₂.", "From 3.65 eV to 4.69 eV, ε₁ is negative for one polarisation and positive for another, and that is the widest of several such stretches. But to count as hyperbolic it has to be larger in size than ε₂ in both, and no such range is 0.05 eV wide. Within that stretch it comes nearest at 4.02 eV, where ε is −2.4 + 9.7i across c and 2.5 + 10i along c."]}, "run_times": {"this_property": ["r²SCAN single point with independent-particle optics (10 atoms, 384 k-points, 192-point k-mesh for the optics, 120 bands, k·p interpolation between the k-points): 1.7 min on 4 vCPUs (AMD EPYC)."]}}